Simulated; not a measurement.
{"formula": "Li4Al3Ge3O12Br", "space_group": "P-43n", "property": "band gap under pressure", "method": {"name": "r²SCAN, from cells of slightly less and more volume with the shape and atoms relaxed, at 0 K", "program": "dft", "known_error": "In our tests of r²SCAN on nine mostly stiff crystals without moments, the gap's dE/d ln V was on average 1.0 eV from the measured one and its dE/dP 7 meV per GPa, though a soft crystal's error per GPa can be many times that."}, "notes": ["The remaining notes are on the crystal's structure and ground state.", "The gap in r²SCAN is typically 20 to 30% too narrow, by our tests."], "structure": {"cell": {"a": 8.645}, "sites": [["Li", "8e", 0.1791, 0.1791, 0.1791], ["Al", "6c", 0.25, 0.5, 0], ["Ge", "6d", 0.25, 0, 0.5], ["O", "24i", 0.0971, 0.3621, 0.6384], ["Br", "2a", 0, 0, 0]], "relaxed_in": "r²SCAN", "starting_structure": "a calculated one from the Materials Project"}, "values": {"gap_slope_with_pressure_meV_per_GPa": 85.0, "gap_slope_with_log_volume_eV": -4.73, "least_direct_gap_slope_with_log_volume_eV": -4.81, "hydrostatic_bulk_modulus_GPa": 55.7}, "ground_state": {"method": "r²SCAN", "program": "dft", "energy_above_hull_meV_per_atom": 2, "band_gap_eV": 4.48, "magnetic_order": "none"}, "notes_on_the_results": {"notes": ["With 2% less and more volume (steps of 0.02 in ln V), and the shape and atoms relaxed, the pressure changes by +1.17 and −1.06 GPa, which is a bulk modulus of 55.7 GPa.", "The r²SCAN gap changes by +96 meV when squeezed and by −94 meV when stretched, so dE/d ln V is −4.73 eV and dE/dP is 85.0 meV per GPa.", "The least direct gap changes by +97 meV when squeezed and by −95 meV when stretched, so its dE/d ln V is −4.81 eV and its dE/dP is 86.3 meV per GPa."]}, "run_times": {"this_property": ["r²SCAN relaxation in a fixed cell, 3 runs (46 atoms, 54 k-points): from 24 s (1 step) to 42 s (4 steps) on 16 vCPUs (AMD EPYC), summing to 1.8 min.", "r²SCAN single point with band energies, 3 runs (46 atoms, 3×3×3 k-mesh, bands at 7 k-points): 14 to 16 s each on 16 vCPUs (AMD EPYC), summing to 44 s.", "Together these used 40 vCPU-minutes."]}}